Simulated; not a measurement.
{"formula": "Cd3ZnS4", "space_group": "P-43m", "property": "point defect", "of": {"defect": "In on Cd's site"}, "method": {"name": "DD-RSH-CAM supercell at one k-point, with the atoms held where r²SCAN left them after a search in PBEsol, and corrected for its size", "program": "VASP 6.6.1, with our DFT code for the band gap and the permittivities, and pydefect 0.10.1 for the correction", "known_error": "Seventeen donors' levels were 0.19 eV from measured ones on average, but the six deeper than 0.1 eV were 0.4 off and the worst 1.7."}, "notes": ["Charges from +1 to −1 were calculated, in a supercell of 48 atoms whose images lie 10.0 Å apart. There, at one mean-value k-point, away from Γ, VASP relaxed ten defect structures with PBEsol, and then, with r²SCAN, the best at each charge that the defect held. A relaxation stops, often at its first step in the second functional, once it is predicted to gain under 4 meV more in the first or 8 meV in the second, and that gain is counted. One that runs out of steps may have up to 50 meV left. The size correction (after Kumagai and Oba) uses a static permittivity of 9.1.", "Only the nearest neighbours are listed, so longer bonds may be left out.", "A shallow level's depth isn't the hybrid's own, since the model takes its mass and permittivity from the study in r²SCAN.", "The remaining notes are on the crystal's structure and ground state.", "The gap in r²SCAN is typically 20 to 30% too narrow, by our tests."], "structure": {"cell": {"a": 5.753}, "sites": [["Cd", "3c", 0, 0.5, 0.5], ["Zn", "1a", 0, 0, 0], ["S", "4e", 0.2365, 0.2365, 0.2365]], "relaxed_in": "r²SCAN", "starting_structure": "a calculated one from the Materials Project"}, "values": {"host_band_gap_eV": 2.93, "stable_charges": [1, 0], "transition_levels": [{"charges": "+1/0", "above_valence_band_eV": 2.9, "below_conduction_band_eV": 0.03, "kind": "shallow donor"}]}, "ground_state": {"method": "r²SCAN", "program": "our DFT code", "energy_above_hull_meV_per_atom": 13, "magnetic_order": "none"}, "notes_on_the_results": {"notes": ["VASP then ran DD-RSH-CAM on three of the defect's structures and on the perfect cell, with the atoms held. Those are the states that were stable in r²SCAN or might become so, and the hybrid hasn't tested any other charge. The valence-band top is the perfect cell's highest level, moved by r²SCAN's step from its k-point to the true top, and the gap of 2.9 eV is DD-RSH-CAM's by our DFT code. DD-RSH-CAM's share of exact exchange falls from 100% at short range to 18% at long range, which is the inverse of the crystal's electronic permittivity, and is half way between at 0.4 Å.", "As the Fermi level rises through the gap, the defect's charge goes from +1 to 0. (+1/0) is shallow: no deeper state of its electron was found, and a hydrogen-like model with a calculated band mass of 0.17 free-electron masses binds it by roughly 0.029 eV. No negative state was found to be stable in the gap (though the crossing (+1/−1) lies only 0.45 eV inside the conduction band).", "Counting from the valence-band top, the study from r²SCAN's energies, in HSE06's gap of 2.3 eV, has (+1/0) shallow, about 0.029 eV from the conduction-band bottom by a hydrogen-like model.", "At a charge of +1, it has 4 S at 2.47 Å, where Cd had 4 S at 2.54 Å."]}, "run_times": {"this_property": ["Our DFT code, r²SCAN DFPT permittivity and Born charges with their ground state (8 atoms, 5×5×5 k-mesh, further k-points of its own for the field's response): 42 s on 4 vCPUs (AMD EPYC).", "Our DFT code, RPA@r²SCAN dielectric matrix at one q-point with its ground state (8 atoms, 4 k-points, 794 empty bands, 150 eV screening cutoff): 12 s on 16 vCPUs (AMD EPYC).", "Our DFT code, DD-RSH-CAM single point (8 atoms, 54 k-points): 22 s on 16 vCPUs (AMD EPYC).", "Our DFT code, r²SCAN single point (8 atoms, 54 k-points): 11 s on 4 vCPUs (Intel Xeon).", "Our DFT code, HSE06 single point (8 atoms, 54 k-points): 15 s on 16 vCPUs (AMD EPYC).", "Our DFT code, r²SCAN single point with band energies (8 atoms, 5×5×5 k-mesh, bands at 4 k-points): 6 s on 4 vCPUs (AMD EPYC).", "Our DFT code, r²SCAN DFPT Γ-point phonons, permittivity and Born charges with their ground state (8 atoms, 5×5×5 k-mesh, further k-points of its own for the field's response): 21 s on 16 vCPUs (AMD EPYC).", "pydefect, finite-size charge corrections, 16 runs: 2 to 3 s each on 4 vCPUs, summing to 36 s.", "Its runs, timed or not, include those on the perfect crystal, and the semilocal search for the defect's structures."]}}